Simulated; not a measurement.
{"formula": "ScTa2NbC4", "space_group": "P2/m", "property": "optical response and colour of a metal", "method": {"name": "r²SCAN", "program": "dft", "known_error": "In our tests on 21 metals, its reflectance near 633 nm missed the measured one by 4 percentage points in the median, but by 19 to 28 in copper, TiN and AuAl₂, and in an earlier test by 38 in VN."}, "notes": ["The spectrum is that of independent particles, without local fields or spin–orbit coupling. The free electrons' damping isn't calculated, but taken as 0.1 eV. The transitions between bands are smeared by 0.1 eV, and their lifetimes, which would smooth peaks and dips, are left out.", "A reflectance is a flat surface's at normal incidence, and the colour is that of its mirror reflection in daylight. They and ε are means over polarisations. The film is free-standing and has that mean ε, and the sunlight is AM1.5G. The sphere is far smaller than the wavelength, and a value for a range is a mean over photon energy. The dip is the lowest clear local minimum from 390 to 750 nm, and its place is only rough.", "The lowest plasmon is taken as the first energy at which ε₁ rises through zero with an ε₂ under 2, or under 5 if that zero is sharp. The strongest peak of energy loss can lie far higher. Over 8 eV ε₁ often grazes zero, so the plasmon can be many eV wide, and another zero could have counted. Its energy hasn't been tested against measurement."], "structure": {"cell": {"a": 5.508, "b": 3.175, "c": 5.506, "beta": 109.22}, "sites": [["Sc", "1a", 0, 0, 0], ["Ta", "1e", 0.5, 0.5, 0], ["Ta", "1g", 0.5, 0, 0.5], ["Nb", "1f", 0, 0.5, 0.5], ["C", "2m", 0.2558, 0, 0.7491], ["C", "2n", 0.2602, 0.5, 0.2577]], "relaxed_in": "r²SCAN", "starting_structure": "a calculated one from the Alexandria database"}, "values": {"unscreened_plasma_energy_of_free_electrons_eV": 5.55, "least_unscreened_plasma_energy_over_polarisations_eV": 5.26, "polarisation_of_plasmon_and_onset": "none, as they are those of the mean ε", "lowest_plasmon_eV": 22.44, "interband_onset_eV": null, "reflectance_percent": {"450 nm": 39, "550 nm": 32, "633 nm": 31, "650 nm": 32}, "permittivity_at_633_nm": {"ε1": 2.9, "ε2": 7.2}, "dip_in_reflectance": {"wavelength_nm": 610, "reflectance_percent": 31}, "interband_ε2": {"0.5 eV": 58, "0.75 eV": 19, "1 eV": 11, "1.25 eV": 8.9, "1.5 eV": 7.3, "2 eV": 6.9, "3 eV": 13, "5 eV": 13}, "colour_CIELAB": {"L*": 64, "a*": 1, "b*": -8, "C*": 8}, "sunlight_absorbed_by_an_opaque_piece_percent": 46, "daylight_through_a_10_nm_film_percent": 46, "width_of_hyperbolic_range_eV": 0.0, "absorption_of_a_small_sphere_in_water_um2_per_um3": {"400 to 700 nm": 14, "700 to 1350 nm": 11}, "mean_interband_ε2_from_800_to_2500_nm": 16}, "ground_state": {"method": "r²SCAN", "program": "dft", "energy_above_hull_meV_per_atom": 1, "magnetic_order": "none"}, "notes_on_the_results": {"notes": ["The free electrons' plasma energy is 5.55 eV (5.8 at 16° from a, 5.5 at 35° from c and 5.3 along b). The mean ε₁ first rises through zero at 1.77 eV, but with an ε₂ of 7.3 that is too damped to count as a plasmon. The lowest zero that is sharp, or has little loss, is the plasmon at 22.44 eV.", "Up to 8 eV, the mean ε₂ of the transitions between bands has a local peak of 14 at 4.3 eV. It is already over 1 at 0.3 eV, the lowest energy that is looked at, so no onset is given. A clear window, in which it stays under 1 just above the plasmon, is looked for only where the plasmon lies under 5 eV.", "At 633 nm, depending on the polarisation, the reflectance runs from 30 to 33%, a contrast of 3 points.", "Between 0.5 and 5 eV, a small sphere of it in water absorbs with its most prominent peak at 1.66 eV, where its cross-section for each volume is 23 μm² per μm³ and ε is −3.2 + 6.9i for the polarisation that absorbs most. By 5 eV that cross-section has risen further, to 37. The sphere's plasmon needs ε₁ near −3.5 and a small ε₂.", "From 5.61 eV to 6.89 eV, ε₁ is negative for one polarisation and positive for another, and that is the widest of several such stretches. But to count as hyperbolic it has to be larger in size than ε₂ in both, and no such range is 0.05 eV wide. Within that stretch it comes nearest at 6.33 eV, where ε is −0.46 + 9.1i nearly perpendicular to the ab plane and 0.53 + 10i at 9° from a."]}, "run_times": {"this_property": ["r²SCAN single point with independent-particle optics (8 atoms, 686 k-points, 85 bands, k·p interpolation between the k-points): 84 s on 4 vCPUs (AMD EPYC)."]}}